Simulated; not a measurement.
{"series": "dissociative adsorption, as the site changes (reaction: Al(CH₃)₃(g) → Al(CH₃)₂* + CH₃*; crystal: InN; face: (10-10); cover of the other sites: none)", "what_changes": "the site", "about": "These values are gathered from the members' own records, and the series may have further members that aren't given here. A pair of members is compared in the methods that have both. The methods disagree on it if two put it in opposite orders, each by more than any stated margin, and it's otherwise too close to tell if one is within that margin. Signs are counted likewise. A percentage is null where the mean size is within the margin. Agreement between methods doesn't show that they're right.", "quantities": [{"quantity": "the adsorption energy, in eV", "methods_and_checks": ["Plane-wave PAW DFT on slabs in the DFT code, with no zero-point terms. A learned potential proposed the structures, r²SCAN+rVV10 converged them, and any other method is a single point on those. This sort of step missed our check against measurements. Against 3 measured activation energies of hydrides' and HCl's sticking on Si(001) and Ge(001), with zero-point terms added and the lowest of our mechanisms for each, r²SCAN+rVV10 was off by 0.33 eV on average (98% of their mean size), and too low in each. On the same structures the error was 0.26 eV (77%) in HSE06-D3(BJ), 0.21 eV (62%) in rev-vdW-DF2, 0.19 eV (57%) in RPBE. An apparent activation energy of sticking is only a rough measure of the saddle's energy from the gas. RPBE has no dispersion term, so can put a state that dispersion binds, as it does a large adsorbed molecule, far too high. The methods' agreement is therefore also counted without it."], "members": [{"member": "at two bonded surface atoms (bare In and bare N)", "r²SCAN+rVV10": -2.47, "HSE06-D3(BJ)": -2.6, "rev-vdW-DF2": -2.05, "RPBE": -0.95}, {"member": "at two top atoms that face each other across a trough (bare In and bare N)", "note": "In its lowest product a fragment is also bonded to a further atom of the surface, and other members may have missed such a form.", "r²SCAN+rVV10": -2.54, "HSE06-D3(BJ)": -2.66, "rev-vdW-DF2": -2.14, "RPBE": -1.07}], "agreement": {"margin": 0.03, "all methods but RPBE": {"on_each_member's_sign": {"agree": 2, "disagree": 0}, "on_each_pair's_order": {"agree": 1, "disagree": 0}}, "all methods": {"on_each_member's_sign": {"agree": 2, "disagree": 0}, "on_each_pair's_order": {"agree": 1, "disagree": 0}}, "HSE06-D3(BJ) against r²SCAN+rVV10": {"on_each_member's_sign": {"agree": 2, "disagree": 0}, "on_each_pair's_order": {"agree": 1, "disagree": 0}, "mean_difference": -0.125, "mean_absolute_difference_as_percent_of_the_mean_size": 5.0, "mean_absolute_difference_in_changes_between_members_as_percent_of_their_mean_size": 14.3}, "rev-vdW-DF2 against r²SCAN+rVV10": {"on_each_member's_sign": {"agree": 2, "disagree": 0}, "on_each_pair's_order": {"agree": 1, "disagree": 0}, "mean_difference": 0.41, "mean_absolute_difference_as_percent_of_the_mean_size": 16.4, "mean_absolute_difference_in_changes_between_members_as_percent_of_their_mean_size": 28.6}, "RPBE against r²SCAN+rVV10": {"on_each_member's_sign": {"agree": 2, "disagree": 0}, "on_each_pair's_order": {"agree": 1, "disagree": 0}, "mean_difference": 1.5, "mean_absolute_difference_as_percent_of_the_mean_size": 59.7, "mean_absolute_difference_in_changes_between_members_as_percent_of_their_mean_size": 71.4}}}, {"quantity": "the reaction energy, in eV", "methods_and_checks": ["Plane-wave PAW DFT on slabs in the DFT code, with no zero-point terms. A learned potential proposed the structures, r²SCAN+rVV10 converged them, and any other method is a single point on those. This sort of step missed our check against measurements. Against 3 measured activation energies of hydrides' and HCl's sticking on Si(001) and Ge(001), with zero-point terms added and the lowest of our mechanisms for each, r²SCAN+rVV10 was off by 0.33 eV on average (98% of their mean size), and too low in each. On the same structures the error was 0.26 eV (77%) in HSE06-D3(BJ), 0.21 eV (62%) in rev-vdW-DF2, 0.19 eV (57%) in RPBE. An apparent activation energy of sticking is only a rough measure of the saddle's energy from the gas. RPBE has no dispersion term, so can put a state that dispersion binds, as it does a large adsorbed molecule, far too high. The methods' agreement is therefore also counted without it."], "members": [{"member": "at two bonded surface atoms (bare In and bare N)", "r²SCAN+rVV10": -2.93, "HSE06-D3(BJ)": -3.1, "rev-vdW-DF2": -2.6, "RPBE": -1.65}, {"member": "at two top atoms that face each other across a trough (bare In and bare N)", "note": "In its lowest product a fragment is also bonded to a further atom of the surface, and other members may have missed such a form.", "r²SCAN+rVV10": -2.99, "HSE06-D3(BJ)": -3.09, "rev-vdW-DF2": -2.6, "RPBE": -1.61}], "agreement": {"margin": 0.03, "all methods but RPBE": {"on_each_member's_sign": {"agree": 2, "disagree": 0}, "on_each_pair's_order": {"agree": 0, "disagree": 0, "too_close_to_tell": 1}}, "all methods": {"on_each_member's_sign": {"agree": 2, "disagree": 0}, "on_each_pair's_order": {"agree": 0, "disagree": 1}}, "HSE06-D3(BJ) against r²SCAN+rVV10": {"on_each_member's_sign": {"agree": 2, "disagree": 0}, "on_each_pair's_order": {"agree": 0, "disagree": 0, "too_close_to_tell": 1}, "mean_difference": -0.135, "mean_absolute_difference_as_percent_of_the_mean_size": 4.6, "mean_absolute_difference_in_changes_between_members_as_percent_of_their_mean_size": 116.7}, "rev-vdW-DF2 against r²SCAN+rVV10": {"on_each_member's_sign": {"agree": 2, "disagree": 0}, "on_each_pair's_order": {"agree": 0, "disagree": 0, "too_close_to_tell": 1}, "mean_difference": 0.36, "mean_absolute_difference_as_percent_of_the_mean_size": 12.2, "mean_absolute_difference_in_changes_between_members_as_percent_of_their_mean_size": 100.0}, "RPBE against r²SCAN+rVV10": {"on_each_member's_sign": {"agree": 2, "disagree": 0}, "on_each_pair's_order": {"agree": 0, "disagree": 1}, "mean_difference": 1.33, "mean_absolute_difference_as_percent_of_the_mean_size": 44.9, "mean_absolute_difference_in_changes_between_members_as_percent_of_their_mean_size": 166.7}}}]}